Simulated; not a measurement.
{"formula": "Mo2BC", "space_group": "Cmcm", "property": "relaxed structure and ground state", "method": {"name": "r²SCANh", "program": "dft", "in_general": "The crystal is relaxed with density functional theory in a plane-wave PAW code, using r²SCANh, a hybrid of r²SCAN with a tenth of exact exchange, with spin. DFT starts from a learned potential's guess (PET-MAD or PET-OMat) where that lies near the starting structure, and from the starting structure too where the guess goes far. A few collinear magnetic orders are tried wherever a moment survives, and the relaxation keeps the starting symmetry unless such an order lowers it. All this is at 0 K, for perfectly ordered crystals, without zero-point energy, spin–orbit coupling, a Hubbard U or long-range dispersion forces. Here r²SCAN relaxes each crystal first and searches its magnetic orders. r²SCANh then relaxes it again on a coarser k-mesh, and its energy is corrected to the usual mesh by the change that r²SCAN shows between the two. That leaves an error of about 2 meV per atom in an insulator, and up to 20 in a metal. Where both functionals give a crystal no moments and a gap of over 0.15 eV, and r²SCAN shows that the coarser mesh displaces its structure, that is corrected in the same way."}, "notes": ["r²SCANh began from r²SCAN's result, and ran on a coarser k-mesh. Its energy is corrected to the usual mesh by the change that r²SCAN shows between the two, which in a metal leaves it uncertain by 5 to 20 meV per atom."], "values": {"volume_Å3_per_atom": 10.23, "density_g_per_cm3": 8.71, "formation_energy_eV_per_atom": -0.277, "band_gap_eV": 0.0, "magnetic_order": "none"}, "structure": {"cell": {"a": 3.09, "b": 17.354, "c": 3.053}, "sites": [["Mo", "4c", 0, 0.0717, 0.25], ["Mo", "4c", 0, 0.3154, 0.25], ["B", "4c", 0, 0.4714, 0.25], ["C", "4c", 0, 0.1913, 0.25]], "relaxed_in": "r²SCANh", "starting_structure": "a calculated one from the Materials Project", "before_relaxation": {"space_group": "Cmcm", "cell": {"a": 3.115, "b": 17.541, "c": 3.077}, "sites": [["Mo", "4c", 0, 0.0719, 0.25], ["Mo", "4c", 0, 0.3145, 0.25], ["B", "4c", 0, 0.4721, 0.25], ["C", "4c", 0, 0.1912, 0.25]]}}, "notes_on_the_results": {"notes": ["Relaxed Mo₂BC: space group Cmcm, 8 atoms in the primitive cell, 10.23 Å³ per atom, 8.71 g/cm³", "Neighbours: Mo1 has 1 C at 2.08 Å, 6 B (4 at 2.30 and 2 at 2.33 Å) and 10 Mo (6 at 2.92, 2 at 3.05 and 2 at 3.09 Å). Mo2 has 5 C (1 at 2.15 and 4 at 2.18 Å), 1 B at 2.71 Å and 12 Mo at 2.92 to 3.14 Å [MoC₅B octahedron, uneven bonds, angles 87 to 93°]. B has 2 B at 1.82 Å (114° apart) and 7 Mo (4 at 2.30, 2 at 2.33 and 1 at 2.71 Å). C has 6 Mo (1 at 2.08, 1 at 2.15 and 4 at 2.18 Å).", "Formation energy: −0.277 eV per atom, from bcc Mo (space group Im-3m), α-rhombohedral B (space group R-3m) and graphite (space group P6_3/mmc).", "Magnetism: no moments. No lower state with moments came from a search in r²SCAN, or from a start with high spins in r²SCANh.", "r²SCAN had relaxed the crystal to 10.33 Å³ per atom.", "Band gap (r²SCANh): none, so it is a metal."]}, "run_times": {"this_calculation": ["r²SCAN single point, 15 runs: from 5 s (8 atoms, 384 k-points, light settings) to 32 s (16 atoms, 240 k-points, spin-polarised, light settings) on 4 vCPUs, summing to 3.4 min.", "r²SCAN relaxation, 2 runs (8 atoms): 14 s (1,056 k-points, 4 steps) and 23 s (560 k-points, 6 steps) on 4 vCPUs.", "r²SCANh single point, 3 runs (8 atoms, 160 k-points): from 49 s to 2.2 min (both of those: spin-polarised) on 16 vCPUs, summing to 4.2 min.", "r²SCANh relaxation (8 atoms, 160 k-points, 5 steps): 87 s on 16 vCPUs (AMD EPYC).", "Together these used 1.8 vCPU-hours."]}}